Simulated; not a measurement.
{"series": "AlH(CH3)2Br* → AlH(CH3)2* + Br*, on the clean faces of conductors", "what_changes": "the face", "about": "These values are gathered from the members' own records, and the series may have further members that aren't given here. A pair of members is compared in the methods that have both. The methods disagree on it if two put it in opposite orders, each by more than any stated margin, and it's otherwise too close to tell if one is within that margin. Signs are counted likewise. A percentage is null where the mean size is within the margin. Agreement between methods doesn't show that they're right.", "quantities": [{"quantity": "the reaction's energy, in eV", "methods_and_checks": ["Plane-wave PAW DFT. rev-vdW-DF2 made the structures and vibrations, from starts that learned potentials proposed, and r²SCAN+rVV10, optB88-vdW and RPBE are single points on those structures. optB88-vdW is close kin to rev-vdW-DF2, so their agreement shows little, and RPBE has no dispersion, so it binds large fragments too weakly. A star marks what is adsorbed. Each fragment is alone in its cell on a clean face, where a film that grows is crowded and rough. Energies are electronic, with no zero-point energy unless they say so. Against 9 binding energies of H, O and small molecules on Ru, Rh and Ir, derived from measurements, the mean absolute error was 0.33 eV (29% of the mean size) in rev-vdW-DF2, 0.49 (43%) in r²SCAN+rVV10, 0.33 (29%) in optB88-vdW and 0.29 (25%) in RPBE. In rev-vdW-DF2, all of them were too strong. RPBE's error is mostly that of NH₃ and two alkanes, which it binds too weakly or not at all. In rev-vdW-DF2, 7 differences between them of over 0.2 eV (0.61 on average) were 25% off, and 100% had the right sign. So rev-vdW-DF2 missed our pass mark (0.2 eV and 25%, with differences under 50% off and 85% right in sign). Trends between faces are barely tested. No measured case had a halogen, a precursor or a large ligand, or was on Mo or a compound. In all 26 whole reactions that were checked against tabulated enthalpies (of metal halides, carbonyls and RuO₄), all four methods put the way from the gaseous precursor to the film too far uphill, by a mean 1.6 to 1.9 eV a molecule (47% to 57% of the mean size). Their spread doesn't show this error, and how it's shared among the steps is unknown."], "members": [{"member": "Al₃Sc(111)", "rev-vdW-DF2": -0.19, "r²SCAN+rVV10": -0.24, "optB88-vdW": -0.1, "RPBE": -0.11}, {"member": "Al₃Ta(110)", "rev-vdW-DF2": -0.27, "r²SCAN+rVV10": -0.4, "optB88-vdW": -0.13, "RPBE": -0.11}, {"member": "Al₃Ti(110)", "rev-vdW-DF2": 0.05, "r²SCAN+rVV10": 0.05, "optB88-vdW": 0.05, "RPBE": -0.13}, {"member": "γ-TiAl(110)", "note": "AlH(CH3)2Br* is 0.21 eV higher in rev-vdW-DF2 in the lowest pose found with no bond past the usual limit.", "rev-vdW-DF2": 0.05, "r²SCAN+rVV10": 0.15, "optB88-vdW": 0.04, "RPBE": -0.05}]}, {"quantity": "the barrier, as the rise from the reactants to the highest of them, the top and the products, in eV"}]}